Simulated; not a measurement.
{"film": "amorphous In–Ga–Zn oxide (In:Ga:Zn = 5:1:3)", "defect": "an oxygen vacancy", "series": "Oxygen vacancies in amorphous In–Ga–Zn oxide (In:Ga:Zn = 5:1:3), from site to site", "method": "Plane-wave PAW DFT in our DFT code, at the one k-point (¼, ¼, ¼) and at the film's own fixed lattice. r²SCAN found the structures, with the middle of a smooth cutoff at 330 eV in the searches and then at 540 eV. HSE06, DD-PBE0 and HISS are single points at those structures, at 510 eV. DD-PBE0 has 1/ε∞ = 0.255 of exact exchange, by the film's calculated ε∞, and HISS is a double range-separated hybrid. An even number of electrons was relaxed without spin, and then tested for a lower magnetic state in r²SCAN, but in the hybrids only at saddles with a narrow gap. \"HSE06, relaxed\" is no single point, but has each structure converged again in HSE06. At each charge DFT relaxed starting structures about the site, and for a full shell that stayed there a learned potential proposed more. The lowest form at the site was taken, which needn't be the lowest in the cell. Where hops were searched, it then settled, step by step, into any lower minimum that it reaches with its electrons kept, either over less than 0.2 eV or, if that minimum is no hop away, by a way no higher than its lowest hop. Values are for the settled form unless they say otherwise. A vacancy lies at that O site of the perfect film which is left over when all O are matched to those by the least movement, so it can move while trapped electrons stay on some of the same metals. An ionised one often settles at another site, and its main level then includes that move. Annealing, which wasn't done, would let an ionised one find lower sites and the glass close up further about it, and so raise its levels. A formation energy has the Fermi level at the conduction edge, counts O from ½O₂ and H from ½H₂ at rest, and has Kumagai and Oba's correction for a charge's images. A level (q/q′) is the Fermi level at which those charges tie. Levels are counted from the same method's conduction edge in the perfect cell, with its atoms at rest, so a negative one is in the gap and a positive one in the band. That edge is at Γ, from a 2×2×2 mesh. Electrons that spread over more than a quarter of the atoms are the band's, and give no value. Atoms' shares and charges, lengths and harmonic wavenumbers are r²SCAN's. A free energy adds the ideal gas and three modes for each atom that comes or goes, and no other change in the film's vibrations or edges. To see whether the glass itself had relaxed, each full shell's form was undone, with any missing O put back in the best of up to 25 holes. A form one hop away wasn't, and may include such a gain. It's the end of one of the lowest few hops, and others may end lower. In, Ga and Zn count as bonded to O within 2.65, 2.35 and 2.5 Å, and to H within 2.45, 2.2 and 2.25. A bond to O is broken or made if it passes that by 0.15 Å on both sides. Coordinates are in Å from the O, the vacant site, the H or the middle of two H.", "film's_making": "The film is modelled by 6 cubic, periodic and stoichiometric cells of 168 atoms, with no surface and no hydrogen of their own. A learned potential cooled each from a melt, at 10 K/ps from 1,900 to 700 K, at no pressure. 2 more of this film's cells were dropped for beginning to crystallise. r²SCAN relaxed the cells to zero pressure, though a cube keeps a shear stress of about 1 GPa, and aged them: it put a vacancy (neutral, and +2) or a proton at each O, or a hydride beside each metal atom, relaxed, undid that and relaxed again, and kept any form that was over 0.04 eV lower with no O–O or metal–metal bond. A wider search can still find lower ones. A sputtered or ALD film isn't made so, and its structure may differ.", "known_errors": "At 34 sites r²SCAN's search was repeated with twice the effort and another seed. Of their 60 forms, 49 kept their energy within 0.05 eV. Seven came out lower, by up to 0.4 eV (about 30% of r²SCAN's gap), and four higher, by up to 0.75. Forms in five compositions were relaxed again in cells eight times as large, in r²SCAN at the lower cutoff and with no new search. Some bare vacancies then gave their electrons to the band, and fell by 0.4 to 1.5 eV (30% of r²SCAN's gap or more), so the small cell can hold forms that a film wouldn't. They were all three neutral ones whose filled level lay within 0.3 eV of the conduction edge, three of 13 from there to 0.7, and seven of nine at +1 within 0.6, but none of 13 deeper forms. With electrons kept at the defect, 39 levels moved by 0.05 eV (root mean square; 4% of that gap), and 81 formation energies by 0.06, but 20 others, in which more than five atoms move over 0.5 Å, by 0.18 (15%). At the same structures, 16 r²SCAN levels differed in VASP by 0.04 eV, and 40 formation energies by 0.07 (root mean squares; 3 and 5% of the gap). From each method's conduction edge, 29 levels lay on average 0.57 eV higher in r²SCAN than in the RPA with G₀W₀'s edge, and 0.40 higher in HSE06 (19 and 14% of G₀W₀'s gap). DD-PBE0's and HISS's differed from the RPA's by 2 and 5% of it (root mean squares), though their gaps are 17% wider. Where the ionised vacancy barely stays at its site, how far it settles depends on the search. ", "lab_check": "We found no measured thermodynamic level or formation energy of this defect in an amorphous film, so those and their trends with composition are unchecked. In crystalline ZnO, each method makes the vacancy deep, with no stable +1 charge, as is observed. Its filled level's depth there was 32% (1.0 eV) less than its absorption peak's energy in HSE06, which misses our bar of 0.8 eV, and 9 to 11% less in DD-PBE0 and HISS. With no bar set, 53 neutral vacancies' filled levels in amorphous InGaZnO₄ were compared with the mean optical depths of states in two sorts of transistor, which were put down to vacancies only by comparison with DFT. On average HSE06's were 17 and 31% too shallow, DD-PBE0's 36 and 13% too deep, and HISS's within 15%. HSE06's gap of amorphous InGaZnO₄ is 21% under measured ones, and DD-PBE0's and HISS's are 8 to 9% over.", "cell": {"atoms": "In40 Ga8 Zn24 O96", "side_Å": 12.97, "film's_density_g/cm³": 6.31}, "site": "cell 5, site 160 (In2GaZn), an O that was chosen at random, apart from its cell's others", "that_O_in_the_perfect_film": {"its_metals_(and_how_many_O_each_has)": "Ga at 1.88 Å (4 O), In at 2.15 Å (6 O), In at 2.23 Å (5 O), Zn at 2.26 Å (4 O)", "Bader_charge_e": -1.3, "electron's_potential_energy_over_the_mean_at_O_eV": -0.95, "atoms_within_3.5_Å_xyz": "O 0.00 0.00 0.00; Ga -0.15 -1.87 -0.02; In 1.92 0.88 -0.40; In -1.87 0.93 -0.77; Zn -0.35 1.09 1.95; O -1.50 2.21 0.90; O -1.10 -0.51 2.65; O 1.47 -0.27 -2.56; O 1.47 -2.52 0.62; O -0.46 -2.58 -1.65; O -3.06 -0.46 0.17; O 1.21 2.93 0.13; O -1.52 -2.73 0.96; In -0.42 -1.11 -3.12; Ga -2.55 -1.30 1.76; O -2.30 -0.33 -2.59"}, "cell's_gap_eV": {"r²SCAN": 0.99, "HSE06": 2.06, "DD-PBE0": 2.79, "HISS": 2.96, "HSE06, relaxed": 2.12}, "calculated_static_permittivity_in_the_correction": 14.3, "charges": [{"charge": "+2", "starting_structures": "28, of which 13 went to another place or bonding", "has_settled_at_another_O_site": {"its_metals_(and_how_many_O_each_has)": "Ga at 1.87 Å (4 O), In at 2.06 Å (5 O), In at 2.13 Å (6 O)", "Bader_charge_e": -1.3, "electron's_potential_energy_over_the_mean_at_O_eV": -0.18}, "from_the_chosen_site_Å": 3.1, "film's_change": {"furthest_move": "O by 3.11 Å", "move_over_0.5_Å": "24 O, 11 In, 2 Ga and 3 Zn", "bonds_broken": "17 In–O, 1 Ga–O and 4 Zn–O", "bonds_made": "18 In–O, 2 Ga–O and 2 Zn–O"}, "atoms_within_3.5_Å_xyz": "In -1.23 0.16 0.64; O -0.59 1.50 -0.81; O -0.91 -1.69 -0.71; In 1.53 1.54 -1.17; O -0.68 -1.12 2.21; Zn -0.63 -1.08 -2.60; O -1.21 1.78 1.97; Ga 1.11 -1.43 2.34; O 0.72 0.28 -2.96; O 3.07 0.48 0.17; O 1.89 -2.33 0.85; Zn 0.26 -3.23 -0.33; O 1.71 2.71 0.68; Ga 3.06 -1.30 -0.28; O -3.33 -0.30 0.50; O -2.40 -0.18 -2.48", "formation_energy_eV": {"r²SCAN": 2.46, "HSE06": 2.76, "DD-PBE0": 3.44, "HISS": 4.05, "HSE06, relaxed": 2.9}, "of_which_the_images'_correction_in_r²SCAN_eV": 0.2, "a_lower_form_one_hop_away": {"hop": "the vacancy moves", "barrier_in_r²SCAN_eV": 0.35, "formation_energy_eV": {"r²SCAN": 2.24, "HSE06": 2.48, "DD-PBE0": 3.16, "HISS": 3.73, "HSE06, relaxed": 2.52}}, "formation_energy_at_the_chosen_site,_before_it_settles_eV": {"r²SCAN": 2.89, "HSE06": 3.36, "DD-PBE0": 4.06, "HISS": 4.9, "HSE06, relaxed": 3.46}}, {"charge": "+1", "starting_structures": "4, of which 1 gave electrons to the conduction band", "trapped_electrons": {"of_the_highest_filled_level": "In with 5 O has 27% (and gains 0.46 e), Zn with 3 O has 8% (and gains 0.09 e)", "closest_of_those_metals": "In–Zn at 3.15 Å, against 3.28 in the perfect film"}, "film's_change": {"furthest_move": "Ga by 1.35 Å", "move_over_0.5_Å": "1 Ga, 1 In, 1 Zn and 1 O", "bonds_broken": "1 In–O and 1 Zn–O", "bonds_made": "2 In–O, 1 Ga–O and 1 Zn–O"}, "trapped_electrons'_Kohn–Sham_level_eV": {"r²SCAN": -0.25, "HSE06": -0.71, "DD-PBE0": -1.39, "HISS": -1.21, "HSE06, relaxed": -0.79}, "formation_energy_eV": {"r²SCAN": 4.3, "HSE06": 4.24, "DD-PBE0": 4.58, "HISS": 4.83, "HSE06, relaxed": 4.31}, "of_which_the_images'_correction_in_r²SCAN_eV": 0.06}, {"charge": "0", "starting_structures": "35, of which 9 gave electrons to the conduction band", "trapped_electrons": {"of_the_highest_filled_level": "In with 4 O has 17% (and gains 0.58 e), In with 5 O has 15% (and gains 0.55 e)", "closest_of_those_metals": "In–In at 3.03 Å, against 3.82 in the perfect film"}, "film's_change": {"furthest_move": "Ga by 1.39 Å", "move_over_0.5_Å": "1 Ga, 2 In, 1 Zn and 1 O", "bonds_broken": "1 In–O and 1 Zn–O", "bonds_made": "1 In–O, 1 Ga–O and 1 Zn–O"}, "atoms_within_3.5_Å_xyz": "In -1.29 0.86 -0.69; In 1.72 0.81 -0.36; Zn -0.41 1.22 2.25; O -0.91 -0.59 2.43; O -1.40 2.21 1.00; O -2.85 -0.38 0.04; O 1.51 -0.35 -2.63; Ga -2.40 -1.34 1.55; O -0.51 -2.64 -1.76; O 1.43 -2.82 0.72; Ga -0.15 -3.25 -0.14; In -0.43 -1.07 -3.07; O 1.23 3.12 0.18; O 3.38 -0.63 -0.24", "trapped_electrons'_Kohn–Sham_level_eV": {"r²SCAN": -0.71, "HSE06": -1.32, "DD-PBE0": -2.02, "HISS": -1.89, "HSE06, relaxed": -1.49}, "formation_energy_eV": {"r²SCAN": 4.2, "HSE06": 3.83, "DD-PBE0": 3.85, "HISS": 3.99, "HSE06, relaxed": 3.85}, "a_lower_form_one_hop_away": {"hop": "the vacancy moves", "barrier_in_r²SCAN_eV": 0.46, "formation_energy_eV": {"r²SCAN": 3.86, "HSE06": 3.59, "DD-PBE0": 3.61, "HISS": 3.82, "HSE06, relaxed": 3.62}}}], "level_(+2/0)_from_the_conduction_edge_eV": {"r²SCAN": 0.87, "HSE06": 0.54, "DD-PBE0": 0.2, "HISS": -0.03, "HSE06, relaxed": 0.48}, "that_level_with_the_lower_forms_one_hop_away_eV": {"r²SCAN": 0.81, "HSE06": 0.55, "DD-PBE0": 0.22, "HISS": 0.04, "HSE06, relaxed": 0.55}, "stable_charge_at_the_conduction_edge,_before_any_hop": {"r²SCAN": "+2", "HSE06": "+2", "DD-PBE0": "+2", "HISS": "0", "HSE06, relaxed": "+2"}, "those_methods_agree_on_it": false, "levels_with_every_charge_at_the_chosen_site_eV": {"(+2/0)": {"r²SCAN": 0.65, "HSE06": 0.23, "DD-PBE0": -0.1, "HISS": -0.46, "HSE06, relaxed": 0.2}, "(+2/+1)": {"r²SCAN": 1.41, "HSE06": 0.87, "DD-PBE0": 0.52, "HISS": -0.07, "HSE06, relaxed": 0.84}, "(+1/0)": {"r²SCAN": -0.1, "HSE06": -0.4, "DD-PBE0": -0.73, "HISS": -0.84, "HSE06, relaxed": -0.45}}, "correlation_energy_U_there,_the_second_electron's_level_less_the_first's_eV": {"r²SCAN": -1.51, "HSE06": -1.27, "DD-PBE0": -1.26, "HISS": -0.78, "HSE06, relaxed": -1.3}, "notes": ["At charge +2, the film doesn't go back once the defect is undone, but in r²SCAN stays 0.58 eV over where it began.", "At charge +1, in r²SCAN, the highest filled level lies over the conduction edge or within 0.6 eV of it, so in a larger cell the band may take its electrons.", "In HISS, the other charge is the stable one after that hop."], "note_on_the_runs": "A run of rough relaxations has up to four, with the time of all and the steps of the longest.", "run_times": ["rough r²SCAN relaxations of a search, in our DFT code, 11 runs (167 to 168 atoms): 63 to 548 s each on 8 vCPUs (AMD EPYC).", "relaxations with a learned potential, and not DFT, 2 runs (167 atoms): 7 to 11 s each on one shared H100.", "rough r²SCAN relaxations of a search, in our DFT code, 38 runs (167 to 168 atoms): 128 to 2,015 s each on 4 vCPUs (AMD EPYC, AMD EPYC 9755, Intel Xeon).", "r²SCAN relaxation and single point, in our DFT code, 6 runs (167 to 168 atoms): 267 to 454 s each on 8 vCPUs (AMD EPYC, AMD EPYC 9755, Intel Xeon).", "single points in HSE06, DD-PBE0, HISS, with the search for lower states, in our DFT code, 4 runs (167 atoms): 38 to 115 s each on one H100.", "HSE06 relaxation and single point, in our DFT code, 4 runs (167 atoms): 23 to 45 s each on one H100.", "the molecule O₂ in each method, in our DFT code (2 atoms): 43 s on one H200.", "r²SCAN force constants by finite differences, in our DFT code (168 atoms): 271 s on 8 vCPUs (AMD EPYC).", "single points in HSE06, DD-PBE0, HISS, with the search for lower states, in our DFT code (168 atoms): 54 s on one H200.", "HSE06 relaxation and single point, in our DFT code (168 atoms): 24 s on one H200.", "single points in r²SCAN, HSE06, DD-PBE0, HISS, with the search for lower states, in our DFT code (168 atoms): 136 s on one H200.", "single points in HSE06, with the search for lower states, in our DFT code (168 atoms): 36 s on one H200."]}